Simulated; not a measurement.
{"formula": "Zr5Fe2Sb", "space_group": "I4/mcm", "property": "relaxed structure and formation energy", "method": {"name": "r²SCAN", "program": "dft", "known_error": "On magnetic metals in our tests, it missed measured formation enthalpies by 0.08 eV per atom and volumes by 2% on average. Its competing phases and elements may have used any of our builds. Put on one zero, their energies agreed within 0.13 meV per atom in nine of ten, but about one magnetic run in fifty ended in another state."}, "notes": ["A learned potential took the relaxation's first steps, and DFT finished it. No distortion of lower symmetry was looked for, except any that an order of spins or orbitals brings, so the crystal may be unstable against one.", "The values with spin–orbit coupling rest on a further run, with no atom moved and the spins started along c. All the others leave it out.", "The hull is built from a list of measured and predicted phases of these elements, in the same method. Most of those were relaxed by a learned potential and then loosely by DFT, which in a few left the potential's cell as it was.", "In our tests the cohesive energies of 22 transition metals missed by 0.4 eV per atom on average, and a compound carries its elements' errors in proportion.", "The states at the Fermi level are averaged over about 0.1 eV.", "A label such as Zr1 counts that element's sites, in the structure's order.", "The formation energy is relative to ω-Zr (lower in r²SCAN than its usual form), ferromagnetic bcc Fe and rhombohedral Sb.", "Our list of phases has no other structure of this formula, so none was compared.", "r²SCAN puts the magnetic metals Cr, Fe and Co too low in energy beside many of their compounds, so one that has been made can seem unstable, most of all where that element is among its competing phases. In our tests, the formation energies of CoSb, Co₂P, Zr₂Co, HfCo₂, FeGe, FeSi and Cr₃Si lay about 0.1 to 0.2 eV per atom above measured ones, but those of Pt's alloys with Cr or Fe (CrPt₃, FePt, FePt₃ and Fe₃Pt) lay about as far below.", "r²SCAN can give a metal moments that are too large, or that the real one lacks, and can choose the wrong order."], "caution": "Some of these results are doubtful; see the notes after them.", "structure": {"cell": {"a": 7.046, "c": 13.092}, "sites": [["Zr", "4c", 0, 0, 0], ["Zr", "16l", 0.1562, 0.6562, 0.1398], ["Fe", "8h", 0.362, 0.862, 0], ["Sb", "4a", 0, 0, 0.25]], "relaxed_in": "r²SCAN", "before_relaxation": {"source": "a calculated one from the Alexandria database", "space_group": "I4/mcm", "cell": {"a": 6.996, "c": 13.198}, "sites": [["Zr", "4c", 0, 0, 0], ["Zr", "16l", 0.1574, 0.6574, 0.132], ["Fe", "8h", 0.361, 0.861, 0], ["Sb", "4a", 0, 0, 0.25]]}}, "values": {"formation_energy_eV_per_atom": -0.236, "energy_above_hull_meV_per_atom": 127, "cohesive_energy_eV_per_atom": 5.28, "band_gap_eV": 0.0, "states_at_fermi_level_per_eV_per_atom": 0.82, "unenhanced_sommerfeld_coefficient_mJ_per_K2_per_mol_of_atoms": 1.94, "density_g_per_cm3": 7.05, "volume_Å3_per_atom": 20.31, "magnetic_order": "antiferromagnetic", "kind_of_order_is_decided_in_this_method": true, "net_moment_μB_per_formula_unit": 0.0, "formation_energy_with_spin_orbit_eV_per_atom": -0.237, "band_gap_with_spin_orbit_eV": 0.0, "states_at_fermi_level_with_spin_orbit_per_eV_per_atom": 0.82, "dimensions_of_bonding": 3, "is_polar": false, "nearest_neighbours_Å": {"Zr–Fe": 2.73, "Zr–Sb": 3.03}, "neighbours": {"Zr1": "4 Fe at 2.73 Å, 8 Zr at 3.23 Å and 2 Sb at 3.27 Å", "Zr2": "3 Fe (1 at 2.75 and 2 at 2.77 Å), 2 Sb at 3.03 Å and 11 Zr at 3.11 to 3.76 Å", "Fe": "8 Zr (2 at 2.73, 2 at 2.75 and 4 at 2.77 Å) and 1 Fe at 2.75 Å", "Sb": "10 Zr (8 at 3.03 and 2 at 3.27 Å)"}, "lowest_mixture_of_other_formulas": [{"formula": "Zr3Sb", "space_group": "I-4", "share_of_atoms": 0.5, "formation_energy_eV_per_atom": -0.577, "structure_is_from": "the Materials Project"}, {"formula": "ZrFe2", "space_group": "Fd-3m", "share_of_atoms": 0.375, "formation_energy_eV_per_atom": -0.199, "structure_is_from": "the Materials Project"}, {"formula": "Zr", "share_of_atoms": 0.125}], "energy_above_that_mixture_meV_per_atom": 127}, "notes_on_the_results": {"notes": ["In its magnetic order, a distortion shifts atoms by up to 0.03 Å, which is averaged out in the structure that is given."]}, "run_times": {"relaxation_and_ground_state": ["The learned potential PET-OMat, first guess at the structure, which DFT may not use (16 atoms): 8 s on 4 vCPUs (AMD EPYC).", "r²SCAN single point (16 atoms, 32 k-points, spin-polarised): 53 s on 4 vCPUs (Intel Xeon).", "r²SCAN single point, 3 runs (16 atoms, spin-polarised, light settings): from 13 s (128 k-points) to 33 s (147 k-points) on 16 vCPUs, summing to 78 s.", "r²SCAN relaxation, 3 runs (spin-polarised): from 16 s (16 atoms, 147 k-points, 7 steps) to 93 s (16 atoms, 147 k-points, 6 steps) on 16 vCPUs, summing to 2.8 min.", "r²SCAN single point, 2 runs (16 atoms, light settings): 34 s (147 k-points) and 68 s (128 k-points, spin-polarised) on 4 vCPUs (Intel Xeon).", "r²SCAN single point, 20 runs (spin-polarised): from 12 s (16 atoms, 147 k-points, light settings) to 87 s (32 atoms, 64 k-points, light settings) on 16 vCPUs, summing to 14 min.", "r²SCAN single point with band energies (32 atoms, 144 k-points, bands at 90 k-points, spin-polarised): 4.5 min on 16 vCPUs (Intel Xeon).", "r²SCAN single point with density of states (32 atoms, 32 k-points, 256-point k-mesh for the density of states, spin-polarised): 1.8 min on 16 vCPUs (Intel Xeon).", "r²SCAN+SOC single point with density of states (32 atoms, 32 k-points, 256-point k-mesh for the density of states): 5.2 min on 16 vCPUs (Intel Xeon).", "Together these used 8.1 vCPU-hours."]}}